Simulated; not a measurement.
{"formula": "SrLaCu10", "space_group": "Pmmm", "property": "relaxed structure and formation energy", "method": {"name": "r²SCAN", "program": "dft", "known_error": "On alloys and other crystals with few anions or none in our tests, it missed measured formation enthalpies by 0.05 eV per atom and volumes by 1.5% on average. Its competing phases and elements may have used any of our builds. Put on one zero, their energies agreed within 0.13 meV per atom in nine of ten, but about one magnetic run in fifty ended in another state."}, "notes": ["A learned potential took the relaxation's first steps, and DFT finished it. No distortion of lower symmetry was looked for, except any that an order of spins or orbitals brings, so the crystal may be unstable against one.", "The hull is built from a list of measured and predicted phases of these elements, in the same method. Most of those were relaxed by a learned potential and then loosely by DFT, which in a few left the potential's cell as it was.", "In our tests the cohesive energies of 22 transition metals missed by 0.4 eV per atom on average, and a compound carries its elements' errors in proportion.", "The states at the Fermi level are averaged over about 0.1 eV.", "A label such as Cu1 counts that element's sites, in the structure's order.", "The formation energy is relative to fcc Sr (ferromagnetic in r²SCAN, unlike the real metal; the moments lower that metal by about 8 meV per Sr atom), double hcp La and fcc Cu.", "Our list of phases has no other structure of this formula, so none was compared."], "values": {"formation_energy_eV_per_atom": -0.094, "energy_above_hull_meV_per_atom": 1, "cohesive_energy_eV_per_atom": 3.82, "band_gap_eV": 0.0, "states_at_fermi_level_per_eV_per_atom": 0.47, "unenhanced_sommerfeld_coefficient_mJ_per_K2_per_mol_of_atoms": 1.11, "density_g_per_cm3": 7.66, "volume_Å3_per_atom": 15.58, "magnetic_order": "none", "dimensions_of_bonding": 3, "is_polar": false, "nearest_neighbours_Å": {"Cu–Cu": 2.5, "La–Cu": 2.98, "Sr–Cu": 3.0}, "neighbours": {"Sr": "18 Cu (6 at 3.00, 4 at 3.28 and 8 at 3.30 Å)", "La": "18 Cu at 2.98 to 3.28 Å and 2 La at 4.02 Å", "Cu1": "8 Cu (4 at 2.50 and 4 at 2.57 Å) and 4 La at 3.28 Å [icosahedron]", "Cu2": "8 Cu (4 at 2.51 and 4 at 2.61 Å) and 4 Sr at 3.28 Å [icosahedron]", "Cu3": "9 Cu (6 at 2.50 to 2.51 and 3 at 2.97 to 2.99 Å), 2 La at 2.99 Å and 1 Sr at 3.00 Å", "Cu4": "9 Cu (6 at 2.50 to 2.51 and 3 at 2.99 to 3.01 Å), 1 La at 2.98 Å and 2 Sr at 3.00 Å", "Cu5": "8 Cu at 2.50 to 2.62 Å, 2 La at 3.25 Å and 2 Sr at 3.30 Å [icosahedron]"}, "lowest_mixture_of_other_formulas": [{"formula": "LaCu5", "space_group": "P6/mmm", "share_of_atoms": 0.375, "formation_energy_eV_per_atom": -0.137, "structure_is_from": "the Materials Project"}, {"formula": "SrCu3", "space_group": "R-3m", "share_of_atoms": 0.333, "formation_energy_eV_per_atom": -0.062, "structure_is_from": "OQMD"}, {"formula": "LaCu13", "space_group": "Fm-3c", "share_of_atoms": 0.292, "formation_energy_eV_per_atom": -0.077, "structure_is_from": "the Materials Project"}], "energy_above_that_mixture_meV_per_atom": 1}, "structure": {"cell": {"a": 4.015, "b": 5.191, "c": 8.971}, "sites": [["Sr", "1a", 0, 0, 0], ["La", "1g", 0, 0.5, 0.5], ["Cu", "1d", 0.5, 0, 0.5], ["Cu", "1f", 0.5, 0.5, 0], ["Cu", "2q", 0, 0, 0.3344], ["Cu", "2r", 0, 0.5, 0.1678], ["Cu", "4v", 0.5, 0.2527, 0.2533]], "relaxed_in": "r²SCAN", "before_relaxation": {"source": "a calculated one from the Alexandria database", "space_group": "Pmmm", "cell": {"a": 4.043, "b": 5.286, "c": 9.036}, "sites": [["Sr", "1a", 0, 0, 0], ["La", "1g", 0, 0.5, 0.5], ["Cu", "1d", 0.5, 0, 0.5], ["Cu", "1f", 0.5, 0.5, 0], ["Cu", "2q", 0, 0, 0.3356], ["Cu", "2r", 0, 0.5, 0.1684], ["Cu", "4v", 0.5, 0.2533, 0.2542]]}}, "notes_on_the_results": {"notes": ["The relaxed crystal is itself among the listed phases, one from Alexandria.", "No lower state came from starting with parallel spins."]}, "run_times": {"relaxation_and_ground_state": ["The learned potential PET-MAD, first guess at the structure, which DFT may not use (12 atoms): 14 s on 4 vCPUs (AMD EPYC).", "r²SCAN single point, 5 runs (12 atoms): from 12 s (180 k-points, light settings) to 26 s (448 k-points) on 4 vCPUs (AMD EPYC), summing to 96 s.", "r²SCAN relaxation (12 atoms, 210 k-points, 6 steps): 16 s on 16 vCPUs (AMD EPYC).", "r²SCAN single point with band energies (12 atoms, 252 k-points, bands at 225 k-points): 20 s on 16 vCPUs (AMD EPYC).", "Together these used 17 vCPU-minutes."]}}